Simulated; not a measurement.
{"formula": "K2Mg2AsP", "space_group": "P4mm", "property": "effective masses", "method": {"name": "r²SCAN+rVV10 without spin–orbit coupling or phonons, as the bare bands' conductivity masses, averaged over each edge's carriers at 300 K", "program": "The DFT code and BoltzTraP2 26.3.1", "known_error": "In our tests against HSE06 with spin–orbit coupling, r²SCAN's mean masses were 8% off for the electrons of 12 semiconductors and 13% off for the holes of nine, which were mostly too light."}, "notes": ["A carrier's mass is the harmonic mean over directions.", "The distance to the next band is the least at one k-point, among the states within 0.1 eV of the edge.", "Spin–orbit coupling splits a degenerate valence top, and can make the holes' density-of-states mass lighter.", "The remaining notes are on the crystal's structure and ground state.", "The gap in r²SCAN+rVV10 is typically 20 to 30% too narrow, by our tests."], "structure": {"cell": {"a": 4.481, "c": 7.607}, "sites": [["K", "1a", 0, 0, 0], ["K", "1b", 0.5, 0.5, 0.2791], ["Mg", "2c", 0.5, 0, 0.645], ["As", "1a", 0, 0, 0.4495], ["P", "1b", 0.5, 0.5, 0.8278]], "relaxed_in": "r²SCAN+rVV10", "starting_structure": "a calculated one from the Open Quantum Materials Database"}, "values": {"electron_mass_mₑ": 0.22, "electron_masses_by_direction_mₑ": {"in the ab plane": 0.21, "along c": 0.24}, "electron_density_of_states_mass_mₑ": 0.21, "effective_density_of_conduction_states_at_300_K_per_cm3": 2.4e+18, "conduction_bottom_at": "Γ", "distance_to_the_next_conduction_band_eV": 0.33, "hole_mass_mₑ": 0.86, "hole_masses_by_direction_mₑ": {"in the ab plane": 0.58, "along c": 14}, "hole_density_of_states_mass_mₑ": 3.1, "effective_density_of_valence_states_at_300_K_per_cm3": 1.4e+20, "valence_top_at": "Z", "distance_to_the_next_valence_band_eV": 0.0}, "ground_state": {"method": "r²SCAN+rVV10", "program": "dft", "energy_above_hull_meV_per_atom": 2, "magnetic_order": "none"}, "notes_on_the_results": {"notes": ["Two bands meet at the valence top, to within 5 meV."]}, "run_times": {"this_property": ["r²SCAN+rVV10 single point with band energies, 2 runs (6 atoms, 75 k-points): 5 s (bands at 1 k-point) and 12 s (bands at 50 k-points) on 4 vCPUs.", "r²SCAN+rVV10 single point with band energies, 5 runs (6 atoms, 75 k-points): from 4 s (bands at 188 k-points) to 6 s (bands at 320 k-points) on 16 vCPUs (AMD EPYC), summing to 24 s.", "BoltzTraP2, band interpolation and Boltzmann transport (6 atoms, 5 bands, 711 irreducible k-points): 25 s on 4 vCPUs (AMD EPYC).", "Together these used 9.2 vCPU-minutes."]}}